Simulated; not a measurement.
{"formula": "Sc2Pt7Al12", "space_group": "P-6", "property": "orbital make-up of the electronic states", "method": {"name": "r²SCAN, with Löwdin's projections of the states", "program": "our DFT code", "known_error": "In our tests on 61 crystals, our DFT code and VASP agreed within 0.05 eV on a centre and 1 point on a share nine times in ten, but another choice of orbitals often changes a share by 10 to 60% of itself, and typically moves a centre by 0.1 eV, or by 0.3 for an early metal's d and 0.7 for a metal's p."}, "notes": ["Our DFT code projects the states on free atoms' orbitals, made orthogonal by Löwdin's method, and our own script averages over energy, so counts and shares are approximate.", "A shell's centre is the mean energy of the middle 80% of its filled states, over all its element's atoms, and its marks are the means around their 10% and 90% points. Its count includes its share of the bonds, so a formally empty shell has one too.", "Energies are from the Fermi level, and states are counted down to −12 eV, or −17 for Sc 3d and Al 3p. A shell may have gaps between its marks, so its centre is a mean and needn't be a level. Weight in a distant band can pull a mark far out, and the centre too.", "Densities of states are of both spins, and are converged to about 5%, except beside narrow peaks and in dips. Those at the Fermi level are averaged over about 0.1 eV, so beside a steep edge they take in its tail.", "The rest of the states lies in shells that aren't named, such as most elements' outer s, or in no orbital, as between the atoms. Most metals' empty p shells aren't projected on, so their neighbours' counts and shares take in part of that weight.", "The d shell of Sc is wide enough to take in part of the neighbours' states, so its weight in the filled states and at the Fermi level can be too high.", "These states are calculated without spin–orbit coupling, which would split Pt 5d."], "values": {"filled_shells": {"Sc 3d": {"electrons_per_atom": 1.7, "centre_eV": -2.29, "lower_mark_eV": -5.7, "upper_mark_eV": -0.3}, "Pt 5d": {"electrons_per_atom": 9.0, "centre_eV": -4.44, "lower_mark_eV": -6.0, "upper_mark_eV": -2.7}, "Al 3p": {"electrons_per_atom": 2.2, "centre_eV": -4.29, "lower_mark_eV": -8.5, "upper_mark_eV": -0.7}}, "states_at_the_fermi_level_per_eV_per_atom": 0.33, "mean_states_per_eV_per_atom_in_ranges_from_the_fermi_level": {"−1.5 to 0 eV": 0.37, "−0.3 to 0 eV": 0.34, "0 to 0.3 eV": 0.37, "0 to 1.5 eV": 0.41}, "shares_at_the_fermi_level_percent": {"Al 3p": 46, "Sc 3d": 19, "Pt 5d": 16, "the rest": 19}, "states_at_the_fermi_level_per_eV_per_atom_of_its_element": {"Sc 3d": 0.66, "Pt 5d": 0.16, "Al 3p": 0.27}}, "structure": {"cell": {"a": 10.547, "c": 3.553}, "sites": [["Sc", "1a", 0, 0, 0], ["Sc", "1d", "1/3", "2/3", 0.5], ["Pt", "1e", "2/3", "1/3", 0], ["Pt", "3j", 0.0774, 0.462, 0], ["Pt", "3k", 0.2459, 0.2048, 0.5], ["Al", "3j", 0.1116, 0.7172, 0], ["Al", "3j", 0.393, 0.1691, 0], ["Al", "3k", 0.0503, 0.2766, 0.5], ["Al", "3k", 0.5197, 0.417, 0.5]], "relaxed_in": "r²SCAN", "starting_structure": "a calculated one from the Alexandria database"}, "ground_state": {"method": "r²SCAN", "program": "our DFT code", "energy_above_hull_meV_per_atom": 88, "magnetic_order": "none"}, "notes_on_the_results": {"notes": ["Within 1.5 eV of the Fermi level the density of states, per eV and atom and averaged over about 0.1 eV, is highest (0.58) at +0.90 eV. Within 1.5 eV of the Fermi level it is lowest (0.29) at −0.45 eV."]}, "run_times": {"this_property": ["Our DFT code, r²SCAN single point with density of states (21 atoms, 160 k-points, 1,216-point k-mesh for the density of states): 1.7 min on 16 vCPUs (Intel Xeon)."]}}